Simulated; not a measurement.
{"series": "C between the atoms in Si, at each charge, as a scatterer of heat", "what_changes": "the charge", "about": "These values are gathered from the members' own records, and the series may have further members that aren't given here. A pair of members is compared in the methods that have both. The methods disagree on it if two put it in opposite orders, each by more than any stated margin, and it's otherwise too close to tell if one is within that margin. Signs are counted likewise. A percentage is null where the mean size is within the margin. Agreement between methods doesn't show that they're right.", "quantities": [{"quantity": "the thermal resistivity that 1e20 defects per cm³ add at 300 K, in m K/kW", "methods_and_checks": ["Each value is from VASP's force constants in that method, our T-matrix for one defect, and phono3py's Boltzmann equation, with our own sum over the three lowest branches. HSE06 and PBEsol take part of their force constants from r²SCAN, so the three aren't independent. Scattering by free carriers is left out, and for dopants that give them the measured added resistivity is typically four times r²SCAN's. For other impurities r²SCAN's is typically off by a factor of 1.6, either way. Both missed our pass mark of 1.5. Defects nearly always lower the conductivity, so the tally of signs says little here."], "members": [{"member": "a charge of +1", "r²SCAN": 7.5, "HSE06": 7.62, "PBEsol": 10.3}, {"member": "a charge of 0", "note": "It's rough in r²SCAN and HSE06, for a reason that its own record gives.", "r²SCAN": 9.58, "HSE06": 9.88}], "agreement": {"all methods": {"on_each_member's_sign": {"agree": 2, "disagree": 0}, "on_each_pair's_order": {"agree": 1, "disagree": 0}}, "HSE06 against r²SCAN": {"on_each_member's_sign": {"agree": 2, "disagree": 0}, "on_each_pair's_order": {"agree": 1, "disagree": 0}, "mean_difference": 0.21, "mean_absolute_difference_as_percent_of_the_mean_size": 2.5, "mean_absolute_difference_in_changes_between_members_as_percent_of_their_mean_size": 8.7}}}, {"quantity": "the fall in the conductivity, as a mean over directions, at 300 K with 1e20 defects per cm³, in per cent", "methods_and_checks": ["Each value is from VASP's force constants in that method, our T-matrix for one defect, and phono3py's Boltzmann equation, with our own sum over the three lowest branches. HSE06 and PBEsol take part of their force constants from r²SCAN, so the three aren't independent. Scattering by free carriers is left out, and for dopants that give them the measured added resistivity is typically four times r²SCAN's. For other impurities r²SCAN's is typically off by a factor of 1.6, either way. Both missed our pass mark of 1.5. Defects nearly always lower the conductivity, so the tally of signs says little here."], "members": [{"member": "a charge of +1", "r²SCAN": 54.4, "HSE06": 56.1, "PBEsol": 56.8}, {"member": "a charge of 0", "note": "It's rough in r²SCAN and HSE06, for a reason that its own record gives.", "r²SCAN": 60.3, "HSE06": 62.3}], "agreement": {"margin": 1.0, "all methods": {"on_each_member's_sign": {"agree": 2, "disagree": 0}, "on_each_pair's_order": {"agree": 1, "disagree": 0}}, "HSE06 against r²SCAN": {"on_each_member's_sign": {"agree": 2, "disagree": 0}, "on_each_pair's_order": {"agree": 1, "disagree": 0}, "mean_difference": 1.85, "mean_absolute_difference_as_percent_of_the_mean_size": 3.2, "mean_absolute_difference_in_changes_between_members_as_percent_of_their_mean_size": 5.1}}}]}